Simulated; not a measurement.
{"formula": "Ta2AlC", "space_group": "R3m", "property": "plasma frequency and Fermi velocity", "method": {"name": "r²SCAN", "program": "The DFT code and BoltzTraP2 26.3.1", "known_error": "In our tests on 28 metals, its plasma frequencies missed the measured ones by 13% in the median and were mostly too high, most of all in the magnets Fe and FeSn, at 1.7 and 2.6 times the measured."}, "notes": ["BoltzTraP2 interpolated the bands from 1008 irreducible k-points. The sums over the Fermi surface are at 300 K, without spin–orbit coupling. The plasma frequency is Drude's, unscreened. All electrons are taken to have one mean free path λ, which isn't calculated. Correlations that make electrons heavier are left out."], "caution": "The crystal's structure or ground state is in some doubt; see the notes after the results.", "structure": {"cell": {"a": 3.068, "c": 21.017}, "sites": [["Ta", "3a", 0, 0, 0], ["Ta", "3a", 0, 0, 0.2131], ["Al", "3a", 0, 0, 0.4389], ["C", "3a", 0, 0, 0.6069]], "relaxed_in": "r²SCAN", "starting_structure": "a calculated one from the Alexandria database"}, "values": {"plasma_frequency_eV": 5.07, "rms_fermi_velocity_1e5_m_per_s": 6.74, "resistivity_times_mean_free_path_1e-16_ohm_m2": 13.9, "lowest_plasma_frequency_eV": 2.38, "highest_plasma_frequency_eV": 5.98, "resistivity_times_mean_free_path_along_best_axis_1e-16_ohm_m2": 10.2, "resistivity_times_mean_free_path_along_worst_axis_1e-16_ohm_m2": 52.2}, "ground_state": {"method": "r²SCAN", "program": "dft", "energy_above_hull_meV_per_atom": 17, "magnetic_order": "none"}, "notes_on_the_results": {"notes": ["The plasma frequency is 5.98 eV in the ab plane and 2.38 along c, with a root mean square of 5.07. On their own k-mesh, these sums have 0.31 states per eV and atom at the Fermi level.", "The resistivity times λ is 10.2 × 10⁻¹⁶ Ω m² in the ab plane and 52.2 along c, with a harmonic mean of 13.9.", "The remaining notes are on the crystal's structure and ground state.", "Another structure of this formula, one from the Materials Project in space group P6_3/mmc, lies 12 meV per atom below the crystal."]}, "run_times": {"this_property": ["r²SCAN single point with band energies, 4 runs (4 atoms, 800 k-points): from 9 s (bands at 144 k-points) to 16 s (bands at 438 k-points) on 4 vCPUs (AMD EPYC), summing to 50 s.", "r²SCAN single point with band energies (4 atoms, 800 k-points, bands at 1,008 k-points): 10 s on 16 vCPUs (AMD EPYC).", "BoltzTraP2, band interpolation and Boltzmann transport, 3 runs (4 atoms, 3 bands): from 8 s (144 irreducible k-points) to 11 s (1,008 irreducible k-points) on 4 vCPUs (AMD EPYC), summing to 28 s.", "Together these used 7.9 vCPU-minutes."]}}